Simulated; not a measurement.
{"formula": "Sr2Bi2O2S3", "space_group": "C2/m", "property": "band gap under pressure", "method": {"name": "r²SCAN, from cells of slightly less and more volume with the shape and atoms relaxed, at 0 K", "program": "dft", "known_error": "In our tests of r²SCAN on nine mostly stiff crystals without moments, the gap's dE/d ln V was on average 1.0 eV from the measured one and its dE/dP 7 meV per GPa, though a soft crystal's error per GPa can be many times that."}, "notes": ["The slopes leave out spin–orbit coupling, which can change them.", "The remaining notes are on the crystal's structure and ground state.", "Without spin–orbit coupling, the gap in r²SCAN of a compound of Pb, Bi or Po can be far wider than the real one, as it is in PbTe and Bi₂Te₃.", "With spin–orbit coupling a gap in r²SCAN is usually too narrow, so it needn't be nearer the real one than the gap without."], "caution": "Some of these results are doubtful; see the notes after them.", "values": {"gap_slope_with_pressure_meV_per_GPa": -33.3, "gap_slope_with_log_volume_eV": 1.57, "least_direct_gap_slope_with_log_volume_eV": 0.32, "hydrostatic_bulk_modulus_GPa": 47.0}, "structure": {"cell": {"a": 13.143, "b": 3.981, "c": 9.514, "beta": 124.19}, "sites": [["Sr", "4i", 0.0981, 0, 0.3913], ["Bi", "4i", 0.3079, 0, 0.8642], ["O", "4i", 0.313, 0, 0.6509], ["S", "2a", 0, 0, 0], ["S", "4i", 0.3705, 0, 0.2865]], "relaxed_in": "r²SCAN", "starting_structure": "a calculated one, made by putting other elements into a structure from the Materials Project or the Crystallography Open Database and relaxing it with the learned potential PET-OMat"}, "ground_state": {"method": "r²SCAN", "program": "dft", "energy_above_hull_meV_per_atom": 0, "band_gap_eV": 1.79, "band_gap_with_spin_orbit_eV": 1.32, "magnetic_order": "none"}, "notes_on_the_results": {"notes": ["With 2% less and more volume (steps of 0.02 in ln V), and the shape and atoms relaxed, the pressure changes by +0.99 and −0.88 GPa, which is a bulk modulus of 47.0 GPa. Each 1% of volume changes a by 0.36%, b by 0.24% and c by 0.52%, and the angles too.", "The r²SCAN gap changes by −34 meV when squeezed and by +29 meV when stretched, so dE/d ln V is 1.57 eV and dE/dP is −33.3 meV per GPa.", "The least direct gap changes by −8 meV when squeezed and by +5 meV when stretched, so its dE/d ln V is 0.32 eV and its dE/dP is −6.7 meV per GPa.", "A slope of under 1 eV in the volume is within the method's error, so even its sign is unsure."]}, "run_times": {"this_property": ["r²SCAN relaxation in a fixed cell, 7 runs (9 atoms, 200 k-points): from 11 s (4 steps) to 23 s (5 steps) on 16 vCPUs (AMD EPYC), summing to 1.9 min.", "r²SCAN single point with band energies, 3 runs (9 atoms, 48 k-points, bands at 61 k-points): 12 to 14 s each on 4 vCPUs (AMD EPYC), summing to 38 s.", "Together these used 32 vCPU-minutes."]}}